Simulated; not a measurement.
{"formula": "Ga2SiSe", "space_group": "I-42d", "property": "Raman spectrum", "method": {"name": "harmonic modes at Γ, from force constants, Born charges and Raman tensors by perturbation theory in r²SCAN, with Placzek's formula for a powder's areas at 532 nm and 300 K, off resonance", "program": "The DFT code, with our own scripts for the modes, their symmetries and their areas", "known_error": "In our tests on 40 insulators, half of 110 measured Raman lines were met within 1.4%, and nine in ten within 7%; the line of largest area was the one that is measured strongest in 8 of 10 crystals (whose spectra we took from memory), and no efficiency was set against a measured one."}, "notes": ["Strongest means of largest area. Widths aren't calculated, and a narrow line may stand taller.", "Only a few kinds of bond are examined in naming a mode's motion, so it may also stretch others.", "The remaining notes are on the crystal's structure and ground state.", "The gap in r²SCAN is typically 20 to 30% too narrow, by our tests."], "caution": "Some of these results are doubtful; see the notes after them.", "values": {"lines_allowed_by_symmetry": 13, "strongest_line_cm-1": 189, "strongest_line_percent_of_area": 39, "strongest_line_efficiency_1e-9_per_cm_per_sr": 2800, "total_efficiency_1e-9_per_cm_per_sr": 7200, "lines": [{"frequency_cm-1": 74, "symmetry": "E", "area_percent_of_strongest": 8, "kinetic_energy_and_motion": "Ga 73%, Se 23%"}, {"frequency_cm-1": 109, "symmetry": "E", "area_percent_of_strongest": 7, "kinetic_energy_and_motion": "Ga 82%, Si 17%"}, {"frequency_cm-1": 114, "symmetry": "B1", "area_percent_of_strongest": 16, "kinetic_energy_and_motion": "Ga 71%, Se 21%"}, {"frequency_cm-1": 120, "symmetry": "B2", "area_percent_of_strongest": 2, "kinetic_energy_and_motion": "Ga 77%"}, {"frequency_cm-1": 171, "symmetry": "B1", "area_percent_of_strongest": 3, "kinetic_energy_and_motion": "Se 79%, Ga 20%"}, {"frequency_cm-1": 172, "symmetry": "B2", "area_percent_of_strongest": 2, "kinetic_energy_and_motion": "Se 59%, Ga 40%"}, {"frequency_cm-1": 174, "symmetry": "E", "area_percent_of_strongest": "<1", "kinetic_energy_and_motion": "Se 75%, Ga 20%"}, {"frequency_cm-1": 188, "symmetry": "E", "area_percent_of_strongest": 5, "kinetic_energy_and_motion": "Se 68%, Ga 31%"}, {"frequency_cm-1": 189, "symmetry": "A1", "area_percent_of_strongest": 100, "kinetic_energy_and_motion": "Ga 100%"}, {"frequency_cm-1": 349, "symmetry": "E", "area_percent_of_strongest": 33, "kinetic_energy_and_motion": "Si 86%; stretches Ga–Si"}, {"frequency_cm-1": 380, "symmetry": "B1", "area_percent_of_strongest": "<1", "kinetic_energy_and_motion": "Si 92%; stretches Ga–Si"}, {"frequency_cm-1": 398, "symmetry": "E", "area_percent_of_strongest": 55, "kinetic_energy_and_motion": "Si 76%, Ga 24%; stretches Ga–Si"}, {"frequency_cm-1": 411, "symmetry": "B2", "area_percent_of_strongest": 22, "kinetic_energy_and_motion": "Si 74%, Ga 26%; stretches Ga–Si"}], "optical_modes_by_where_symmetry_allows_them": {"Raman": "A1 + 3B1", "Raman and infrared": "3B2 + 6E", "neither Raman nor infrared": "2A2"}, "mean_electronic_permittivity": 11.05}, "structure": {"cell": {"a": 5.679, "c": 11.481}, "sites": [["Ga", "8d", 0.2233, 0.25, 0.125], ["Si", "4a", 0, 0, 0], ["Se", "4b", 0, 0, 0.5]], "relaxed_in": "r²SCAN", "starting_structure": "a calculated one from the Alexandria database"}, "ground_state": {"method": "r²SCAN", "program": "dft", "energy_above_hull_meV_per_atom": 37, "magnetic_order": "none"}, "notes_on_the_results": {"notes": ["In the vibration at 189 cm⁻¹, with the largest move of an atom taken as 0.1 Å, the first-order changes of length include +0.05 Å for Ga–Si (2.38 Å long) and −0.06 Å for Ga–Se (2.56 Å long).", "With a least direct gap of only 1.49 eV in r²SCAN, the Raman strengths are rough, and in our test a gap of 1.2 eV gave ZnO the wrong strongest line. They grow fast as a gap narrows, so any error in the gap shows in them, and a laser of 2.33 eV that is near the real gap, or above it, gives other strengths, by resonance.", "Polar modes are given at their transverse frequencies, with only the Raman area that is scattered within about 15 cm⁻¹ of those. Their longitudinal and oblique waves scatter at other frequencies, up to 416 cm⁻¹, and are left out of the lines, the total and the shares.", "A separate calculation of its harmonic spectrum, by frozen waves, found no imaginary mode at its own wavevectors."]}, "run_times": {"this_property": ["r²SCAN DFPT Γ-point phonons, permittivity and Born charges with their ground state (8 atoms, 147 k-points, further k-points of its own for the field's response): 42 s on 16 vCPUs (AMD EPYC).", "r²SCAN DFPT Raman tensors and χ⁽²⁾ with their ground state (8 atoms, 4×4×4 k-mesh, 11×11×11 k-mesh for the density and further k-points of its own for the field's response): 4.7 min on 16 vCPUs (AMD EPYC).", "Together these used 87 vCPU-minutes."]}}